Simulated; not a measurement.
{"formula": "Na3Y2US6", "space_group": "C2/m", "property": "band gap", "method": {"name": "HSE06, without phonons or spin–orbit coupling", "program": "dft", "known_error": "We have no test on such magnets, and in our tests on four magnetic dioxides of actinides HSE06 missed the measured gap by 0.3 eV on average."}, "notes": ["Whether the gap is direct is judged in the zone of the magnetic cell, which is twice as large as the crystal's primitive cell and folds its bands.", "Spin–orbit coupling, which is left out, splits a partly filled f shell, and may change this gap markedly.", "The remaining notes are on the crystal's structure and ground state.", "A partly filled 5f shell has several states in r²SCAN, and a calculation can end in one that is up to 0.1 eV per atom above the lowest, with another gap and another ranking of the magnetic orders.", "The ground state's moments on uranium are the spins alone, without the orbital moments that spin–orbit coupling brings. The real moments on uranium, and their order, may be quite different, or they may vanish.", "r²SCAN puts the filled 5f levels of uranium too high and the empty ones too low, so the real gap may be much wider than r²SCAN's.", "r²SCAN can choose the wrong magnetic order, or give one to a crystal that really has none."], "values": {"band_gap_eV": 1.19, "gap_type": "direct", "least_direct_gap_eV": 1.19, "band_gap_with_spin_orbit_eV": null}, "structure": {"cell": {"a": 6.962, "b": 12.059, "c": 7.028, "beta": 109.28}, "sites": [["Na", "2a", 0, 0, 0], ["Na", "4g", 0, 0.3329, 0], ["Y", "4h", 0, 0.1667, 0.5], ["U", "2d", 0, 0.5, 0.5], ["S", "4i", 0.2368, 0, 0.7312], ["S", "8j", 0.2469, 0.3299, 0.7302]], "relaxed_in": "r²SCAN", "starting_structure": "a calculated one from the Alexandria database"}, "ground_state": {"method": "r²SCAN", "program": "dft", "energy_above_hull_meV_per_atom": 8, "band_gap_eV": 0.39, "band_gap_with_spin_orbit_eV": 0.28, "magnetic_order": "antiferromagnetic"}, "notes_on_the_results": {"notes": ["HSE06 with spin–orbit coupling isn't set up here for magnets. The change that the coupling makes in r²SCAN would leave a gap of 1.08 eV, but what it does to this partly filled shell there needn't hold in HSE06."]}, "run_times": {"this_property": ["HSE06 single point with band energies, 2 runs (24 atoms, 18 k-points, bands at 7 k-points, spin-polarised): 38 to 40 min each on 32 vCPUs (Intel Xeon).", "PBEsol+U single point, 2 runs (24 atoms, 6 k-points, spin-polarised): 16 s to 7.5 min each on 4 vCPUs (Intel Xeon).", "PBEsol+U search for the lowest filling of the orbitals (24 atoms, 6 k-points, spin-polarised, light settings): 7.0 min on 4 vCPUs (Intel Xeon).", "Together these used 43 vCPU-hours."]}}